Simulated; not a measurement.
{"material": "amorphous Hf₅₄Si₃₃Al₁₃ oxide", "nominal_atomic_percent": {"Al": 4.43, "Hf": 18.4, "O": 65.93, "Si": 11.24}, "how_its_cells_were_made": "The learned potential PET-MAD-S 1.6 cooled 6 melts of about 98 atoms (starting temperature 3900 to 4500 K) at 86 to 99 K/ps, with its pressure corrected to DFT's, to 45% of their starting temperature, and then to 300 K in a few ps. VASP, in r²SCAN+rVV10 without spin, then relaxed each glass's atoms and volume at 0 K. Springs kept the hot anions from pairing. So fast a quench leaves more disorder than a real glass has, and the composition may really crystallise or unmix.", "cell": "Number 3 of 6. One cell's values scatter about the glass's.", "atoms_in_the_cell": {"Al": 4, "Hf": 18, "O": 64, "Si": 11}, "structure": {"method": "A learned potential's quench, last relaxed in r²SCAN+rVV10 by our DFT code.", "cubic_cell_side_angstrom": 11.189, "positions_angstrom": {"Al": [[0.81, 6.37, 0.27], [0.32, 11.1, 4.49], [3.57, 8.32, 6.35], [10.34, 9.17, 0.68]], "Hf": [[7.81, 5.03, 7.31], [4.71, 4.27, 1.57], [7.88, 1.92, 8.4], [5.57, 4.92, 4.32], [0.59, 0.46, 1.75], [9.46, 6.9, 10.18], [7.2, 8.22, 5.37], [10.17, 10.97, 9.57], [8.82, 3.26, 4.91], [4.62, 7.6, 2.81], [6.54, 6.7, 0.17], [10.5, 3.82, 9.67], [2.21, 2.83, 7.99], [8.19, 0.31, 2.76], [5.98, 7.73, 8.22], [5.25, 3.46, 9.77], [2.16, 6.15, 4.22], [8.34, 4.36, 1.56]], "O": [[6.78, 0.19, 1.24], [3.81, 4.15, 8.05], [0.98, 5.69, 5.73], [9.02, 5.15, 8.93], [3.53, 6.92, 7.49], [5.18, 2.49, 0.66], [6.79, 1.86, 10.2], [2.68, 3.22, 1.1], [3.32, 8.92, 2.18], [6.51, 8.05, 1.8], [4.84, 3.41, 3.31], [7.24, 9.87, 3.56], [2.3, 7.08, 10.92], [6.68, 3.6, 8.38], [9.73, 9.01, 10.14], [9.68, 3.9, 0.21], [7.73, 2.41, 1.54], [0.57, 10.38, 8.68], [9.22, 4.24, 3.25], [8.53, 11.04, 8.45], [7.67, 7.13, 6.96], [5.34, 8.52, 6.4], [0.83, 9.5, 1.26], [0.29, 2.46, 1.76], [8.72, 3.0, 6.96], [9.79, 1.87, 9.33], [6.44, 5.15, 2.34], [4.89, 7.18, 9.88], [2.01, 0.82, 0.38], [7.44, 7.28, 9.67], [10.22, 0.11, 3.24], [0.98, 5.15, 1.47], [3.56, 2.23, 9.77], [8.42, 6.26, 0.63], [1.26, 7.46, 3.01], [6.56, 0.84, 7.37], [9.6, 5.21, 6.19], [3.94, 5.16, 5.56], [2.28, 3.01, 5.98], [3.77, 5.74, 3.01], [0.31, 10.83, 6.15], [2.1, 0.93, 7.68], [7.15, 4.36, 5.36], [3.81, 4.83, 10.6], [7.76, 9.88, 6.26], [6.3, 4.69, 11.06], [8.09, 1.6, 4.22], [10.67, 7.42, 0.61], [2.54, 9.57, 6.94], [8.37, 7.64, 3.79], [1.71, 3.92, 3.54], [5.84, 7.0, 4.31], [1.42, 10.2, 3.47], [5.76, 5.72, 7.46], [11.01, 3.32, 5.27], [1.23, 2.92, 9.99], [3.26, 7.74, 4.7], [1.19, 1.4, 4.04], [6.36, 9.62, 8.59], [8.91, 9.35, 1.71], [0.02, 5.76, 10.0], [10.35, 11.13, 0.41], [0.42, 3.98, 7.73], [4.59, 6.56, 0.98]], "Si": [[11.09, 4.66, 6.33], [6.6, 1.65, 0.62], [7.19, 10.56, 7.59], [1.74, 8.93, 2.51], [7.83, 8.61, 2.64], [3.72, 6.44, 10.75], [1.43, 10.67, 7.33], [2.41, 2.23, 10.93], [4.18, 5.47, 7.14], [1.3, 3.68, 1.93], [1.33, 2.82, 4.73]]}}, "density": {"method": "The volume that VASP's r²SCAN+rVV10 gave after the learned potential's quench.", "known_error": "It was 4% from the measured density (root mean square) in 45 oxide glasses and dense films.", "g_per_cm3": 5.52}, "thermal_conductivity": {"method": "Calculated by the harmonic theory of Allen and Feldman, in r²SCAN+rVV10 without spin, by our plane-wave PAW DFT code. That relaxed the cell's atoms again at its volume, to 0.003 eV/Å, and found its force constants by perturbation theory, at 500 eV and Γ. They were interpolated to 4×4×4 wavevectors, with the long-ranged forces of the Born charges. A mode's diffusivity sums its couplings to the others by the heat flux, and we gave that sum's delta function a Gaussian's standard deviation of 1.3 meV, which is four spacings of the lower half of the modes. The modes have Bose–Einstein statistics, and the structure is frozen at every temperature. Anharmonicity, the long free paths of sound waves, any electrons' heat and a film's interfaces are left out.", "known_error": "It usually reads low, and it failed its check on films. For about 55 bulk oxide glasses at room temperature, it gave a median 0.8 of the measured value, and 0.65 to 1.1 for eight in ten. About a quarter of those were measured as diffusivities, which we multiplied by our own heat capacities. For 19 oxide and nitride films the median was 0.8 too, but that range was 0.5 to 1.6, and it predicted the changes between one laboratory's films no better than assuming none. In–Zn and In–Ga–Zn oxides read 0.45 to 0.75, and no oxide of Hf or Zr could be checked. Other temperatures are nearly unchecked, and the cold values can be much lower still, as Si₃N₄'s was at 100 K.", "at_300_k_w_per_m_k": 0.551, "along_x_y_and_z_at_300_k_w_per_m_k": [0.499, 0.54, 0.614], "by_temperature_w_per_m_k": {"100 K": 0.287, "150 K": 0.384, "200 K": 0.456, "250 K": 0.51, "300 K": 0.551, "400 K": 0.607, "500 K": 0.64, "600 K": 0.662}}, "dielectric_response": {"method": "Perturbation theory in r²SCAN+rVV10 by our DFT code, on a shifted 2×2×2 mesh, with the ions' part from the harmonic modes at Γ. One soft mode can dominate that part in a cell.", "known_error": "These weren't themselves checked against measurements. In 356 oxide cells both constants were a median 2% above those of a method in VASP, whose static constant erred by about 25% against measured oxides. That one was 1.6 to 1.8 times too high for five of nine films with much La or Zr, and only 0.4 to 0.6 of the four highest measured constants, those of Nb₂O₅, SrTa₂O₆, LaLuO₃ and a bismuth borate.", "electronic_dielectric_constant": 3.03, "static_dielectric_constant": 8.88, "mean_born_charges_e": {"Al": 2.78, "Hf": 4.53, "O": -2.02, "Si": 3.34}}, "run_times": ["r²SCAN+rVV10 relaxation, perturbation theory with a field and Allen–Feldman sums in our DFT code (97 atoms): 719 s on 16 vCPUs (AMD EPYC)."]}